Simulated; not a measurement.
{"formula": "C12H21NO2", "space_group": "P-1", "property": "relaxed structure and formation energy", "method": {"name": "r²SCAN+rVV10", "program": "dft", "known_error": "On molecular and organic crystals with hydrogen in our tests, none with a Hubbard U, it put 14 formation energies 0.1 eV per atom below their measured enthalpies, and made volumes 5% too small, on average. Its competing phases and elements may have used any of our builds. Put on one zero, their energies agreed within 0.13 meV per atom in nine of ten, but about one magnetic run in fifty ended in another state."}, "notes": ["The hull is built from a list of measured and predicted phases of these elements, in the same method. Most of those were relaxed by a learned potential and then loosely by DFT, which in a few left the potential's cell as it was.", "The formation energy leaves out zero-point energy, which matters with so much hydrogen.", "The cohesive energy is relative to free atoms, and not to free molecules.", "An organic compound can lie far above the hull and still keep, since its bonds change only over high barriers.", "The groups are judged by their atoms' distances, and leave out bonds to metals.", "A label such as C1 counts that element's sites, in the structure's order.", "The formation energy is relative to graphite, H₂ molecules, O₂ molecules and N₂ molecules.", "Our list of phases has no other structure of this formula, so none was compared.", "In a crystal of molecules, the gap in r²SCAN+rVV10 was typically 35 to 45% narrower than by G₀W₀ in our tests."], "values": {"formation_energy_eV_per_atom": -0.193, "energy_above_hull_meV_per_atom": 152, "cohesive_energy_eV_per_atom": 4.42, "band_gap_eV": 2.93, "gap_is_direct": false, "least_direct_gap_eV": 2.96, "density_g_per_cm3": 1.25, "volume_Å3_per_atom": 7.77, "magnetic_order": "none", "covalent_groups_of_non_metals_per_formula_unit": {"C12H21NO2": 1}, "dimensions_of_bonding": 0, "is_polar": false, "nearest_neighbours_Å": {"H–O": 0.99, "C–H": 1.09, "C–O": 1.22, "C–N": 1.28}, "neighbours": {"C1": "1 O at 1.22 Å and 2 C at 1.49 and 1.50 Å", "C2, C3, C5, C6, C7, C8, C9, C10, C11 and C12": "2 H at 1.09 to 1.10 Å (105 to 109° apart) and 2 C at 1.49 to 1.54 Å (C–C–C 111 to 115°)", "C4": "1 N at 1.28 Å and 2 C at 1.49 Å", "H1, H2, H3, H4, H5, H6, H7, H8, H9, H10, H11, H12, H13, H14, H15, H16, H17, H19, H20 and H21": "1 C at 1.09 to 1.10 Å", "H18": "1 O at 0.99 Å, facing 1 N at 1.81 Å (O–H···N 155°)", "O1": "1 C at 1.22 Å", "O2": "1 H at 0.99 Å and 1 N at 1.37 Å", "N": "1 C at 1.28 Å and 1 O at 1.37 Å (C–N–O 115°)"}, "lowest_mixture_of_other_formulas": [{"formula": "CH4", "space_group": "I-43m", "share_of_atoms": 0.486, "formation_energy_eV_per_atom": -0.258, "structure_is_from": "the Materials Project"}, {"formula": "C", "share_of_atoms": 0.236}, {"formula": "NH3·H2O", "space_group": "Pbca", "share_of_atoms": 0.194, "formation_energy_eV_per_atom": -0.675}, {"formula": "H2O", "space_group": "R-3", "share_of_atoms": 0.083, "formation_energy_eV_per_atom": -1.067, "structure_is_from": "the Materials Project"}], "energy_above_that_mixture_meV_per_atom": 152}, "structure": {"cell": {"a": 5.369, "b": 8.069, "c": 13.737, "alpha": 96.32, "beta": 99.91, "gamma": 104.83}, "sites": [["C", "2i", 0.0427, 0.1022, 0.1478], ["C", "2i", 0.0836, 0.9397, 0.1835], ["C", "2i", 0.206, 0.3754, 0.0715], ["C", "2i", 0.2123, 0.1947, 0.0838], ["C", "2i", 0.258, 0.6701, 0.6076], ["C", "2i", 0.2577, 0.3983, 0.6871], ["C", "2i", 0.3041, 0.0937, 0.3627], ["C", "2i", 0.3374, 0.5037, 0.1692], ["C", "2i", 0.3284, 0.9831, 0.2688], ["C", "2i", 0.3626, 0.511, 0.6124], ["C", "2i", 0.3713, 0.4838, 0.7964], ["C", "2i", 0.4288, 0.8184, 0.5669], ["H", "2i", -0.0008, 0.3743, 0.0515], ["H", "2i", 0.0934, 0.1214, 0.7905], ["H", "2i", 0.042, 0.3689, 0.6723], ["H", "2i", 0.0589, 0.6289, 0.5609], ["H", "2i", 0.1037, 0.8497, 0.1217], ["H", "2i", 0.1721, 0.0116, 0.4019], ["H", "2i", 0.2081, 0.1926, 0.3415], ["H", "2i", 0.2354, 0.7198, 0.6818], ["H", "2i", 0.2275, 0.4637, 0.2267], ["H", "2i", 0.2596, 0.4114, 0.8454], ["H", "2i", 0.3029, 0.4153, 0.0109], ["H", "2i", 0.301, 0.2728, 0.6745], ["H", "2i", 0.3117, 0.4327, 0.5378], ["H", "2i", 0.3152, 0.6315, 0.1574], ["H", "2i", 0.3226, 0.9161, 0.5545], ["H", "2i", 0.3422, 0.6133, 0.8069], ["H", "2i", 0.3591, 0.8607, 0.2882], ["H", "2i", 0.4248, 0.9013, 0.0418], ["H", "2i", 0.4217, 0.4488, 0.3682], ["H", "2i", 0.4585, 0.7694, 0.4934], ["H", "2i", 0.5014, 0.0477, 0.2413], ["O", "2i", 0.1232, 0.8334, 0.8268], ["O", "2i", 0.493, 0.1891, 0.9808], ["N", "2i", 0.3465, 0.1067, 0.043]], "relaxed_in": "r²SCAN+rVV10", "before_relaxation": {"source": "a measured one from the Crystallography Open Database", "space_group": "P-1", "cell": {"a": 5.492, "b": 8.188, "c": 13.97, "alpha": 96.07, "beta": 100.11, "gamma": 104.7}, "sites": [["C", "2i", 0.05, 0.1013, 0.1482], ["C", "2i", 0.0968, 0.9427, 0.185], ["C", "2i", 0.2098, 0.3726, 0.0734], ["C", "2i", 0.2154, 0.1936, 0.0849], ["C", "2i", 0.2554, 0.6707, 0.6104], ["C", "2i", 0.2617, 0.4038, 0.6903], ["C", "2i", 0.3172, 0.0957, 0.3601], ["C", "2i", 0.3384, 0.4975, 0.1694], ["C", "2i", 0.3397, 0.9884, 0.2672], ["C", "2i", 0.3581, 0.5135, 0.6154], ["C", "2i", 0.3753, 0.4886, 0.7977], ["C", "2i", 0.4219, 0.8165, 0.5707], ["H", "2i", 0.0289, 0.3753, 0.0535], ["H", "2i", 0.0536, 0.1171, 0.7897], ["H", "2i", 0.0718, 0.3777, 0.6785], ["H", "2i", 0.0804, 0.6349, 0.5681], ["H", "2i", 0.1167, 0.8641, 0.1299], ["H", "2i", 0.2062, 0.021, 0.396], ["H", "2i", 0.2325, 0.1839, 0.3406], ["H", "2i", 0.2402, 0.7141, 0.6774], ["H", "2i", 0.2485, 0.4595, 0.2221], ["H", "2i", 0.2787, 0.4218, 0.8409], ["H", "2i", 0.3002, 0.4093, 0.0206], ["H", "2i", 0.3053, 0.294, 0.6797], ["H", "2i", 0.3062, 0.4423, 0.5494], ["H", "2i", 0.3189, 0.6121, 0.1603], ["H", "2i", 0.3268, 0.9028, 0.559], ["H", "2i", 0.3514, 0.6047, 0.8062], ["H", "2i", 0.3756, 0.8815, 0.2847], ["H", "2i", 0.4418, 0.8745, 0.0452], ["H", "2i", 0.4514, 0.4479, 0.3675], ["H", "2i", 0.4517, 0.7709, 0.5066], ["H", "2i", 0.4877, 0.0524, 0.2422], ["O", "2i", 0.1156, 0.8373, 0.8285], ["O", "2i", 0.4858, 0.1908, 0.9818], ["N", "2i", 0.3429, 0.105, 0.044]]}}, "measured": ["Measured at 100 K: a = 5.492 Å, b = 8.188 Å, c = 13.970 Å, α = 96.07°, β = 100.11° and γ = 104.70° (Baidya and Yamamoto, Journal of the American Chemical Society, 2011; COD 4106738). The relaxed volume is 5.3% smaller. In the measured cell, the relaxed fractional coordinates put every atom but H within 0.09 Å of its measured place, and every H within 0.27 Å. A measured place of H is often rough, above all where it was found with X-rays, which hardly see H and put it too near the atom that it is bonded to."], "notes_on_the_results": {"notes": ["DFT reaches this structure both by itself and after a learned potential has taken the relaxation's first steps. No distortion of lower symmetry was looked for, except any that an order of spins or orbitals brings, so the crystal may be unstable against one.", "Its volume ends 5% smaller than in the measured structure from which it began. The calculation leaves out thermal and zero-point expansion.", "The strongest bonds, judged by their lengths, form separate C₁₂H₂₁O₂N groups, and the shortest contact between those is H–N at 1.81 Å. Between atoms other than H it is O–N at 2.74 Å.", "No moments survive from a start with parallel spins.", "The band gap is indirect, from the zone-boundary point k = (0.5, 0, 0) to the zone-boundary point k = (−0.5, 0.5, 0.5). The least direct gap lies at the zone-boundary point k = (0.5, 0, 0). Here k is in the reciprocal axes of the conventional cell."]}, "run_times": {"relaxation_and_ground_state": ["The learned potential PET-MAD, first guess at the structure, which DFT may not use (72 atoms): 52 s on 4 vCPUs (AMD EPYC).", "r²SCAN+rVV10 single point, 2 runs (72 atoms, spin-polarised): 14 s (16 k-points) and 14 s (20 k-points) on 16 vCPUs (AMD EPYC).", "r²SCAN+rVV10 relaxation, 3 runs (72 atoms): from 22 s (12 k-points, 11 steps) to 31 s (84 k-points, 2 steps) on 16 vCPUs (AMD EPYC), summing to 80 s.", "r²SCAN+rVV10 single point with band energies, 2 runs (72 atoms, 20 k-points): 23 s (bands at 75 k-points) and 30 s (bands at 82 k-points) on 16 vCPUs (AMD EPYC).", "Together these used 46 vCPU-minutes."]}}